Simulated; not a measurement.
{"formula": "Ti4Sn2CN", "space_group": "P-3m1", "property": "orbital make-up of the electronic states", "method": {"name": "r²SCAN, with Löwdin's projections of the states", "program": "our DFT code", "known_error": "In our tests on 61 crystals, our DFT code and VASP agreed within 0.05 eV on a centre and 1 point on a share nine times in ten, but another choice of orbitals often changes a share by 10 to 60% of itself, and typically moves a centre by 0.1 eV, or by 0.3 for an early metal's d and 0.7 for a metal's p."}, "notes": ["Our DFT code projects the states on free atoms' orbitals, made orthogonal by Löwdin's method, and our own script averages over energy, so counts and shares are approximate.", "A shell's centre is the mean energy of the middle 80% of its filled states, over all its element's atoms, and its marks are the means around their 10% and 90% points. Its count includes its share of the bonds, so a formally empty shell has one too.", "What a shell has below the lowest energy that is counted, as in the 2s bands of N, O and F, is left out, so its count can be short.", "Energies are from the Fermi level, and states are counted down to −12 eV, or −17 for Sn 5s. A shell may have gaps between its marks, so its centre is a mean and needn't be a level. Weight in a distant band can pull a mark far out, and the centre too.", "Densities of states are of both spins, and are converged to about 5%, except beside narrow peaks and in dips. Those at the Fermi level are averaged over about 0.1 eV, so beside a steep edge they take in its tail.", "The rest of the states lies in shells that aren't named, such as most elements' outer s, or in no orbital, as between the atoms. Most metals' empty p shells aren't projected on, so their neighbours' counts and shares take in part of that weight.", "These states are calculated without spin–orbit coupling, which would split Sn 5p."], "values": {"filled_shells": {"Ti 3d": {"electrons_per_atom": 2.8, "centre_eV": -2.63, "lower_mark_eV": -6.3, "upper_mark_eV": -0.4}, "Sn 5s": {"electrons_per_atom": 1.4, "centre_eV": -7.91, "lower_mark_eV": -10.9, "upper_mark_eV": -3.5}, "Sn 5p": {"electrons_per_atom": 2.9, "centre_eV": -3.69, "lower_mark_eV": -8.4, "upper_mark_eV": -1.5}, "C 2p": {"electrons_per_atom": 3.4, "centre_eV": -3.74, "lower_mark_eV": -5.1, "upper_mark_eV": -2.8}, "N 2p": {"electrons_per_atom": 4.1, "centre_eV": -5.69, "lower_mark_eV": -6.6, "upper_mark_eV": -4.7}}, "states_at_the_fermi_level_per_eV_per_atom": 0.58, "mean_states_per_eV_per_atom_in_ranges_from_the_fermi_level": {"−1.5 to 0 eV": 0.38, "−0.3 to 0 eV": 0.52, "0 to 0.3 eV": 0.62, "0 to 1.5 eV": 0.77}, "shares_at_the_fermi_level_percent": {"Ti 3d": 83, "Sn 5p": 10, "N 2p": 1, "Sn 5s": 1, "C 2p": 1, "the rest": 3}, "states_at_the_fermi_level_per_eV_per_atom_of_its_element": {"Ti 3d": 0.95, "Sn 5s": 0.031, "Sn 5p": 0.23, "C 2p": 0.044, "N 2p": 0.068}}, "structure": {"cell": {"a": 3.16, "c": 13.562}, "sites": [["Ti", "2d", "1/3", "2/3", 0.0822], ["Ti", "2d", "1/3", "2/3", 0.4227], ["Sn", "2d", "1/3", "2/3", 0.7475], ["C", "1a", 0, 0, 0], ["N", "1b", 0, 0, 0.5]], "relaxed_in": "r²SCAN", "starting_structure": "a calculated one, made by putting other elements into a structure from the Materials Project or the Crystallography Open Database and relaxing it with the learned potential PET-OMat"}, "ground_state": {"method": "r²SCAN", "program": "our DFT code", "energy_above_hull_meV_per_atom": 5, "magnetic_order": "none"}, "notes_on_the_results": {"notes": ["Within 1.5 eV of the Fermi level the density of states, per eV and atom and averaged over about 0.1 eV, is highest (1.05) at +1.05 eV. Within 1.5 eV of the Fermi level it is lowest (0.30) at −1.05 eV."]}, "run_times": {"this_property": ["Our DFT code, r²SCAN single point with density of states (8 atoms, 507 k-points, 2,880-point k-mesh for the density of states): 12 s on 16 vCPUs (AMD EPYC)."]}}